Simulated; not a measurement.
{"formula": "Rb2KMnF6", "space_group": "I4/m", "property": "effective masses", "method": {"name": "r²SCAN+U without spin–orbit coupling or phonons, as the bare bands' conductivity masses, averaged over each edge's carriers at 300 K", "program": "The DFT code and BoltzTraP2 26.3.1"}, "notes": ["A carrier's mass is the harmonic mean over directions.", "The distance to the next band is the least at one k-point, among the states within 0.1 eV of the edge.", "A density-of-states mass is that of one band with both spins which would hold as many carriers.", "The moments are held in their order, which a real crystal may have lost at 300 K. Another order, even of nearly the same energy, can halve or double a heavy mass.", "Values are capped at 50 mₑ. A heavier mass is only rough, and the interpolation's noise can make it far too light.", "These masses can depend strongly on the U, and with the same U two codes differed by a quarter in one of our tests. Real carriers in such a crystal may hop as small polarons, which are left out.", "Coordinates of k are in the reciprocal axes of the conventional cell.", "The remaining notes are on the crystal's structure and ground state.", "In our tests on five chlorides and bromides, the gap in r²SCAN with a U was up to 1.5 eV too narrow. We have tested no fluoride, whose gap may be several eV too narrow.", "r²SCAN+U can choose the wrong magnetic order, or give one to a crystal that really has none."], "caution": "Some of these results are doubtful; see the notes after them.", "values": {"electron_mass_mₑ": 12, "electron_masses_by_direction_mₑ": {"in the ab plane": 8.1, "along c": "over 50"}, "electron_density_of_states_mass_mₑ": 10, "effective_density_of_conduction_states_at_300_K_per_cm3": 8.1e+20, "conduction_bottom_at": "zone-boundary point k = (0.5, 0.5, 0.5)", "distance_to_the_next_conduction_band_of_its_spin_eV": 3.16, "distance_to_the_conduction_bottom_of_the_other_spin_eV": 2.01, "hole_mass_mₑ": 6.4, "hole_masses_by_direction_mₑ": {"in the ab plane": "over 50", "along c": 2.3}, "hole_density_of_states_mass_mₑ": 12, "effective_density_of_valence_states_at_300_K_per_cm3": 1e+21, "valence_top_at": "zone-boundary point k = (0.5, 0, 0.5)", "distance_to_the_next_valence_band_of_its_spin_eV": 1.76, "distance_to_the_valence_top_of_the_other_spin_eV": 2.24}, "structure": {"cell": {"a": 6.094, "c": 9.303}, "sites": [["Rb", "4d", 0, 0.5, 0.25], ["K", "2a", 0, 0, 0], ["Mn", "2b", 0, 0, 0.5], ["F", "4e", 0, 0, 0.2734], ["F", "8h", 0.2371, 0.3421, 0]], "relaxed_in": "r²SCAN+U (U = 1.7 eV on Mn)", "starting_structure": "a calculated one from the Open Quantum Materials Database"}, "ground_state": {"method": "r²SCAN+U", "program": "dft", "energy_above_hull_meV_per_atom": 0, "magnetic_order": "ferromagnetic", "kind_of_order_is_decided_in_this_method": false}, "notes_on_the_results": {"notes": ["Electrons, whose edge lies at the zone-boundary point k = (0.5, 0.5, 0.5): 8.05 mₑ in the ab plane and 1200 along c, with a harmonic mean of 12.0. Their density-of-states mass, that of one band with both spins which would hold as many carriers as all their valleys do, is 10.2 mₑ. At the edge's own wavevector, the next band of its spin lies 5.73 eV higher. Among the states within 0.1 eV of the edge, that vertical distance falls to about 3.16 eV. The other spin's edge lies about 2.01 eV higher.", "Holes, whose edge lies at the zone-boundary point k = (0.5, 0, 0.5): 67 mₑ in the ab plane and 2.29 along c, with a harmonic mean of 6.44. Their density-of-states mass, that of one band with both spins which would hold as many carriers as all their valleys do, is 11.7 mₑ. At the edge's own wavevector, the next band of its spin lies 1.88 eV lower. Among the states within 0.1 eV of the edge, that vertical distance falls to about 1.76 eV. The other spin's edge lies about 2.24 eV lower.", "The gap of these bands, 1.85 eV, is well under HSE06's, 3.70, but HSE06 can overstate the gaps of such compounds, so either may be the nearer.", "The remaining notes are on the crystal's structure and ground state.", "The magnetic order is undecided, since the lowest states are too close to rank with confidence.", "The gap depends on the order: in r²SCAN+U and on the same k-points, another state, with opposed spins and no net moment, has a gap that is 0.11 eV wider."], "on_the_method": {"known_error": "We have no test on magnets or on bands as narrow as its electrons' and holes', whose masses depend strongly on the functional and the U, and whose real carriers often hop as small polarons."}}, "run_times": {"this_property": ["r²SCAN+U single point with band energies, 5 runs (10 atoms, 6×6×6 k-mesh, spin-polarised): from 8 s (bands at 48 k-points) to 25 s (bands at 320 k-points) on 16 vCPUs, summing to 83 s.", "BoltzTraP2, band interpolation and Boltzmann transport (10 atoms, 2 bands, 527 irreducible k-points): 4 s on 4 vCPUs (AMD EPYC).", "Together these used 22 vCPU-minutes."]}}